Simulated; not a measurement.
{"subject": "A step of wet etching: the Si–O bond of Si(CH₃)(OH)₂–OSiH₃, attacked in water by F⁻, with 4 further water molecules", "context": "The cluster is a free molecule that stands for one site of a low-k organosilicate, with no lattice to hold it. The etchant is met in ammonium fluoride and buffered HF. Clusters and etchants are crossed systematically, so this needn't be a workable etch, and one step's rate isn't a film's etch rate.", "cluster_smiles": "C[Si:1](O)(O)[O:2][SiH3]", "etchant_smiles": "[F-:3]", "numbered_atoms": "1 is the centre, 2 leaves it, and 3 or an atom like it attacks. Protons on N, O, S and halogens are free to move, so the names are of the starting forms.", "total_charge": -1, "method": {"search": "A learned potential (OrbMol-v2), with a correction for the solvent that we fitted to DFT, searched at random for the complexes, intermediates and saddles, with protons passing directly or by way of the other molecules. It kept only paths on which the named etchant breaks the named bond, though a water may bind the centre too, and which leave the cluster's other bonds whole. So an attack by another of the molecules, on another bond or on a capping group may be faster. Most of that search ran on a quicker network that we taught to copy the potential, which then refined the lowest. All structures are closed shells, so no path by way of radicals, or of the solid's own electrons and holes, was searched.", "structures_and_vibrations": "B3LYP-D4 in PySCF, in a C-PCM continuum of water with SMD's radii (but at least 2 Å for metals), then converged the lowest candidates, followed each saddle downhill to both its ends by relaxations in short steps, and gave the vibrations, by differences of its forces. Its basis is def2-SVP on H to F, and def2-TZVP on heavier atoms without the main groups' f functions, with diffuse functions on N, chalcogens and halogens. Every structure, vibration and energy here is from DFT or beyond. ", "energies": "Final energies are single points by PySCF, in the def2-TZVPD basis with density fitting, in SMD's continuum of water at 25 °C, with SMD18's radii for Br and I and at least 2 Å for each metal. Elements past Kr have def2's scalar-relativistic core potentials, and there is no other relativity, no spin–orbit coupling and no counterpoise correction. The second continuum is C-PCM, with 1.2 times the van der Waals radii (1.32 Å for H, and at least 2.4 Å for metals) and no surface tensions. The values in a vacuum are on the same structures. There most ions with two or more negative charges don't bind their last electrons, which only the basis holds in. CCSD(T) is a composite estimate of its basis limit in a vacuum, with ωB97M-V's solvation energy added: Hartree–Fock in quadruple zeta, MP2's correlation extrapolated from triple and quadruple zeta (both by PySCF), and Psi4's DLPNO-CCSD(T) less its local MP2 in triple zeta, with its normal cut-offs, but for a tight one on pairs and looser ones on triples. The bases are jun-cc-pV(n+d)Z for H, B to F and Al to Cl, cc-pwCVnZ for the d block, and aug-cc-pwCVnZ less its highest diffuse shell for the heavier p block, with core potentials from Cu on. The d block's outer cores and the heavier p block's d shells are correlated, and other cores are frozen. On 14 small reactions of ours, the local approximation was 0.014 eV (0.6% of their mean size) from canonical CCSD(T) on average, and at most 0.04 eV (3%), and bound every complex a little too weakly.", "charges_and_bond_orders": "Charges, Wiberg's bond orders (both in intrinsic atomic orbitals) and frontier levels are ωB97M-V's in SMD. Atoms are numbered by their lines in that point's own structure, and angles are in degrees.", "free_energies": "A free energy adds to each method's energy the zero-point and thermal terms of a rigid rotor and harmonic oscillator, with Grimme's free-rotor entropy for soft modes, at 1 mol/L. Each state is the lowest arrangement that was found for it, with no symmetry number or entropy of conformers, so values are for one bond. Changes of conformer and of hydrogen bonds, the moves of protons away from an intermediate's centre or within the reactants' and products' complexes, and a metal's uptake of water are all taken to be fast.", "barriers_and_rates": "The barrier is the largest rise in free energy along the path, from the separate reactants, their complex, or any intermediate that is reached before that rise's top. B3LYP-D4, with estimated thermal terms, judges which minima off the path are so reached. But where such a minimum seemed deep enough to raise the barrier, and its way in lay within about 30 kJ/mol of that top, ωB97M-V at 25 °C settles it for all methods. Every method's barrier is along the path that is lowest by ωB97M-V, which needn't be its own lowest. Rates are Eyring's, with no tunnelling or recrossing. The continuum is that of pure water at 25 °C at every temperature, which is a rough stand-in for a hot or concentrated bath, and its own entropy is counted in the energy. Bringing molecules together costs a gas's entropy here, so a barrier from the separate reactants probably grows too fast with temperature, by roughly 15 kJ/mol in 100 K, and these rates give no reliable activation energy."}, "known_errors": "These calculations missed their check against measurements, in every method. On 31 measured rates of molecules in water, ωB97M-V's barriers are 13 kJ/mol (17%) off on average, which is over a hundredfold in rate. It orders 49 of 53 clearly different pairs of molecules' rates rightly, but its differences are about as far off as the measured ones are large. Against 19 etch rates of Si, Ge and their compounds, each taken as one site's barrier, it's 27 kJ/mol (30%) off, and orders only 16 of 21 clear pairs rightly, so it doesn't predict selectivities. Its 22 activation energies are 30 kJ/mol (51%) too low on average. No molecule tested an oxidation, fluoride's attack on Si, or any bond of Si or Ge but Si–O, and nothing tested HfO₂, ZrO₂, a low-k film or any III–V compound but AlN. For Si–O bonds, ωB97M-V's barriers are 13 kJ/mol (19%) too high on average for four methylsiloxanes with H₃O⁺ and OH⁻, but 30 (30%) too low against six etch rates of silica. In our own tests, three new searches in place of the one, with an earlier and less thorough way of following them up, moved 102 barriers by 4 kJ/mol (6%) on average, 13 of them by over 10, and by at most 26. Converging and vibrating the structures again in a triple-zeta basis on every atom moved 21 smaller cases' barriers by 1.2 kJ/mol (1.4%) on average, and by at most 4. The forces leave out the grid's response. Adding it, on a finer grid, moved 34 structures' free energies by 0.3 kJ/mol on average (0.4% of a typical barrier), and by at most 3.", "separate_reactants": {"about": "The zero of every level is the cluster alone at 1 mol/L, and the etchant together with its waters at 1 mol/L, each in the continuum. The etchant's waters are arranged as in a further search, for forms with fewer hydrogen bonds, whose softer vibrations lower the free energy. ", "cluster": {"centre": "Si2", "centre's_charge": 1.86, "centre's_neighbours": [{"atoms": "Si2–O5", "group": "O(Si), which leaves", "length_ang": 1.635, "bond_order": 0.72, "charge": -1.02, "hydrogen_bonds_accepted": 0}, {"atoms": "Si2–C1", "group": "CH₃", "length_ang": 1.839, "bond_order": 0.8, "charge": -0.94, "angle_from_the_leaving_atom": 112}, {"atoms": "Si2–O3", "group": "OH", "length_ang": 1.648, "bond_order": 0.75, "charge": -0.91, "hydrogen_bonds_accepted": 0, "angle_from_the_leaving_atom": 110}, {"atoms": "Si2–O4", "group": "OH", "length_ang": 1.653, "bond_order": 0.74, "charge": -0.92, "hydrogen_bonds_accepted": 0, "angle_from_the_leaving_atom": 104}], "highest_filled_eV": -10.98, "lowest_empty_eV": 0.73}, "etchant_with_its_waters": {"molecules": "F⁻ + 4 H₂O", "highest_filled_eV": -11.175, "imaginary_modes_counted_as_real_per_cm": ["52i", "10i"]}}, "mechanism": "associative: the centre takes a new group, and the bond breaks afterwards", "lowest_path_found": [{"point": "the reactants' complex", "molecules": "Si₂CH₈O₃ + F⁻ + 4 H₂O", "free_energy_at_25_C_kJ_per_mol": {"ωB97M-V": 31.5, "PBE0-D3(BJ)": 23.7, "r²SCAN-D4": 20.1, "LC-ωPBE-D3(BJ)": 34.7, "ωB97M-V in C-PCM": 21.6}, "energy_without_thermal_terms_by_ωB97M-V_kJ_per_mol": -56.2, "centre": "Si2", "centre's_charge": 1.82, "centre's_neighbours": [{"atoms": "Si2–O5", "group": "O(Si), which leaves", "length_ang": 1.669, "bond_order": 0.66, "charge": -1.01, "hydrogen_bonds_accepted": 1}, {"atoms": "Si2–C1", "group": "CH₃", "length_ang": 1.844, "bond_order": 0.81, "charge": -0.93, "angle_from_the_leaving_atom": 110}, {"atoms": "Si2–O3", "group": "OH", "length_ang": 1.64, "bond_order": 0.78, "charge": -0.95, "hydrogen_bonds_accepted": 0, "angle_from_the_leaving_atom": 108}, {"atoms": "Si2–O4", "group": "OH", "length_ang": 1.631, "bond_order": 0.8, "charge": -0.95, "hydrogen_bonds_accepted": 0, "angle_from_the_leaving_atom": 108}]}, {"point": "saddle 1", "what": "Between the two ends of its descents, Si2–F7 forms.", "unstable_mode_per_cm": "120i", "that_mode_mostly_changes": ["Si2–F7"], "free_energy_at_25_C_kJ_per_mol": {"ωB97M-V": 57.5, "PBE0-D3(BJ)": 63.3, "r²SCAN-D4": 54.5, "LC-ωPBE-D3(BJ)": 66.7, "ωB97M-V in C-PCM": 56.9}, "energy_without_thermal_terms_by_ωB97M-V_kJ_per_mol": -28.4, "centre": "Si2", "centre's_charge": 1.8, "centre's_neighbours": [{"atoms": "Si2–O5", "group": "O(Si), which leaves", "length_ang": 1.691, "bond_order": 0.63, "charge": -1.03, "hydrogen_bonds_accepted": 0}, {"atoms": "Si2–C1", "group": "CH₃", "length_ang": 1.859, "bond_order": 0.79, "charge": -0.92, "angle_from_the_leaving_atom": 103}, {"atoms": "Si2–O3", "group": "OH", "length_ang": 1.679, "bond_order": 0.7, "charge": -0.87, "hydrogen_bonds_accepted": 1, "angle_from_the_leaving_atom": 95}, {"atoms": "Si2–O4", "group": "OH", "length_ang": 1.68, "bond_order": 0.7, "charge": -0.88, "hydrogen_bonds_accepted": 1, "angle_from_the_leaving_atom": 96}, {"atoms": "Si2–F7", "group": "F", "length_ang": 2.136, "bond_order": 0.24, "charge": -0.66, "hydrogen_bonds_accepted": 2, "angle_from_the_leaving_atom": 172}]}, {"point": "intermediate 1", "what": "an adduct", "molecules": "Si₂CH₈O₃F⁻ + 4 H₂O", "free_energy_at_25_C_kJ_per_mol": {"ωB97M-V": 56.6, "PBE0-D3(BJ)": 60.3, "r²SCAN-D4": 51.9, "LC-ωPBE-D3(BJ)": 67.1, "ωB97M-V in C-PCM": 51.5}, "energy_without_thermal_terms_by_ωB97M-V_kJ_per_mol": -37.8, "centre": "Si2", "centre's_charge": 1.8, "centre's_neighbours": [{"atoms": "Si2–O5", "group": "O(Si), which leaves", "length_ang": 1.809, "bond_order": 0.5, "charge": -1.03, "hydrogen_bonds_accepted": 1}, {"atoms": "Si2–C1", "group": "CH₃", "length_ang": 1.875, "bond_order": 0.77, "charge": -0.92, "angle_from_the_leaving_atom": 95}, {"atoms": "Si2–O3", "group": "OH", "length_ang": 1.699, "bond_order": 0.68, "charge": -0.88, "hydrogen_bonds_accepted": 1, "angle_from_the_leaving_atom": 90}, {"atoms": "Si2–O4", "group": "OH", "length_ang": 1.699, "bond_order": 0.68, "charge": -0.89, "hydrogen_bonds_accepted": 1, "angle_from_the_leaving_atom": 90}, {"atoms": "Si2–F7", "group": "F", "length_ang": 1.765, "bond_order": 0.44, "charge": -0.63, "hydrogen_bonds_accepted": 1, "angle_from_the_leaving_atom": 172}]}, {"point": "saddle 2", "what": "Between the two ends of its descents, Si2–O5 breaks.", "unstable_mode_per_cm": "173i", "that_mode_mostly_changes": ["Si2–O5"], "free_energy_at_25_C_kJ_per_mol": {"ωB97M-V": 78.4, "PBE0-D3(BJ)": 79.3, "r²SCAN-D4": 69.2, "LC-ωPBE-D3(BJ)": 89.7, "ωB97M-V in C-PCM": 70.3}, "energy_without_thermal_terms_by_ωB97M-V_kJ_per_mol": -14.2, "centre": "Si2", "centre's_charge": 1.84, "centre's_neighbours": [{"atoms": "Si2–O5", "group": "O(Si), which leaves", "length_ang": 2.3, "bond_order": 0.22, "charge": -1.04, "hydrogen_bonds_accepted": 2}, {"atoms": "Si2–C1", "group": "CH₃", "length_ang": 1.857, "bond_order": 0.79, "charge": -0.93, "angle_from_the_leaving_atom": 86}, {"atoms": "Si2–O3", "group": "OH", "length_ang": 1.662, "bond_order": 0.74, "charge": -0.91, "hydrogen_bonds_accepted": 0, "angle_from_the_leaving_atom": 81}, {"atoms": "Si2–O4", "group": "OH", "length_ang": 1.659, "bond_order": 0.73, "charge": -0.9, "hydrogen_bonds_accepted": 1, "angle_from_the_leaving_atom": 85}, {"atoms": "Si2–F7", "group": "F", "length_ang": 1.672, "bond_order": 0.54, "charge": -0.64, "hydrogen_bonds_accepted": 0, "angle_from_the_leaving_atom": 173}]}, {"point": "the products' complex", "molecules": "SiCH₅O₂F + SiH₃O⁻ + 4 H₂O", "free_energy_at_25_C_kJ_per_mol": {"ωB97M-V": 47.9, "PBE0-D3(BJ)": 37.7, "r²SCAN-D4": 29.0, "LC-ωPBE-D3(BJ)": 55.3, "ωB97M-V in C-PCM": 36.1}, "energy_without_thermal_terms_by_ωB97M-V_kJ_per_mol": -37.1, "centre": "Si2", "centre's_charge": 1.88, "centre's_neighbours": [{"atoms": "Si2–O5", "group": "O(Si), which leaves", "length_ang": 3.632, "bond_order": 0, "charge": -1.02, "hydrogen_bonds_accepted": 3}, {"atoms": "Si2–C1", "group": "CH₃", "length_ang": 1.839, "bond_order": 0.81, "charge": -0.95}, {"atoms": "Si2–O3", "group": "OH", "length_ang": 1.632, "bond_order": 0.8, "charge": -0.94, "hydrogen_bonds_accepted": 0}, {"atoms": "Si2–O4", "group": "OH", "length_ang": 1.628, "bond_order": 0.79, "charge": -0.94, "hydrogen_bonds_accepted": 1}, {"atoms": "Si2–F7", "group": "F", "length_ang": 1.636, "bond_order": 0.59, "charge": -0.6, "hydrogen_bonds_accepted": 0}]}], "barrier": {"at_25_C_kJ_per_mol": {"ωB97M-V": 78.4, "PBE0-D3(BJ)": 79.3, "r²SCAN-D4": 69.2, "LC-ωPBE-D3(BJ)": 89.7, "ωB97M-V in C-PCM": 70.3}, "range_over_the_methods_kJ_per_mol": 20.5, "that_range_as_percent_of_ωB97M-V's_barrier": 26, "by_ωB97M-V_it_runs": "from the separate reactants to saddle 2", "its_parts_by_ωB97M-V_kJ_per_mol": {"energy_in_a_vacuum": -99.4, "the_continuum": 85.2, "zero_point_energy": 21.2, "thermal_enthalpy": -10.1, "minus_T_times_entropy": 81.5}, "the_same_rise_by_the_structures'_B3LYP-D4_kJ_per_mol": 91.6}, "rates": [{"celsius": 25, "barrier_by_ωB97M-V_kJ_per_mol": 78.4, "log10_of_the_rate_per_second_with_1_mol_per_L_of_etchant": {"ωB97M-V": -0.9, "PBE0-D3(BJ)": -1.1, "r²SCAN-D4": 0.7, "LC-ωPBE-D3(BJ)": -2.9, "ωB97M-V in C-PCM": 0.5}, "log10_of_the_dilute_rate_constant_from_the_separate_reactants_by_ωB97M-V_L_per_mol_s": -0.9}, {"celsius": 80, "barrier_by_ωB97M-V_kJ_per_mol": 92.2, "log10_of_the_rate_per_second_with_1_mol_per_L_of_etchant": {"ωB97M-V": -0.8, "PBE0-D3(BJ)": -0.9, "r²SCAN-D4": 0.6, "LC-ωPBE-D3(BJ)": -2.4, "ωB97M-V in C-PCM": 0.4}}], "net_reaction": {"about": "That bond's reaction with the neutral reagent, between separate molecules in the continuum with no explicit water, each at 1 mol/L but for water, which is pure. Against eight measured equilibria, ωB97M-V's net reactions are 28 kJ/mol (109%) too favourable for the four in which HF replaces a borate's OH, and 6 (47%) off on average for the rest. Against the NBS tables (Wagman et al., J. Phys. Chem. Ref. Data 11, Suppl. 2, 1982), ωB97M-V in SMD hydrates a lone HF 14 kJ/mol (43%) too weakly, and a water 4 kJ/mol (16%) too strongly, which by itself makes the side with HF too high.", "smiles": "C[Si](O)(O)O[SiH3] + F >> C[Si](O)(O)F + O[SiH3]", "free_energy_at_25_C_kJ_per_mol": {"ωB97M-V": -34.7, "PBE0-D3(BJ)": -32.7, "r²SCAN-D4": -36.9, "LC-ωPBE-D3(BJ)": -32.0, "CCSD(T)": -32.4, "ωB97M-V in C-PCM": -31.3}, "energy_without_thermal_terms_by_ωB97M-V_kJ_per_mol": -27.6}, "starts_in_the_search": 9851, "series": ["Si–OSiH₃, with OH or CH₃ on the centre, in which what changes is the number of CH₃ groups on the centre", "Si(OH)₂R–OSiH₃, in which what changes is the group R on the centre", "Si(CH₃)(OH)₂–OSiH₃ with each etchant"], "structures_ang": {"the separate cluster": ["C -0.397 -0.706 -1.971", "Si 0.187 -0.639 -0.228", "O 1.637 -1.423 -0.179", "O -0.876 -1.294 0.856", "O 0.368 0.902 0.288", "Si 0.000 2.008 1.450", "H -0.552 -1.749 -2.290", "H -1.351 -0.166 -2.078", "H 0.341 -0.245 -2.646", "H 2.095 -1.509 0.671", "H -1.137 -2.221 0.750", "H 0.542 1.575 2.761", "H 0.614 3.298 1.059", "H -1.471 2.168 1.558"], "the reactants' complex": ["C 2.735 1.432 -1.615", "Si 1.240 0.562 -0.977", "O -0.081 1.479 -1.299", "O 1.170 -0.931 -1.630", "O 1.337 0.382 0.679", "Si 1.447 1.340 2.021", "F -0.626 -2.628 -1.023", "O -2.439 0.752 -0.294", "O -2.878 -1.580 -1.685", "O -0.072 -2.050 1.456", "O -2.121 -0.402 2.206", "H 2.839 2.424 -1.146", "H 2.672 1.575 -2.706", "H 3.645 0.852 -1.397", "H -0.962 1.214 -0.905", "H 0.445 -1.591 -1.399", "H 1.301 0.466 3.207", "H 2.766 2.018 2.056", "H 0.372 2.363 2.018", "H -2.328 0.415 0.627", "H -2.658 -0.055 -0.822", "H -2.003 -2.020 -1.467", "H -2.868 -1.456 -2.646", "H -0.332 -2.352 0.542", "H 0.570 -1.339 1.274", "H -1.791 0.155 2.926", "H -1.378 -1.027 1.997"], "saddle 1": ["C 2.397 0.933 0.114", "Si 0.592 0.496 0.041", "O -0.120 0.340 -1.472", "O -0.079 -0.347 1.329", "O -0.162 1.968 0.393", "Si -1.205 2.603 1.473", "F 1.279 -1.465 -0.453", "O -0.863 -3.096 -0.736", "O 3.769 -2.228 -0.779", "O -2.861 0.470 -1.566", "O -2.679 -1.295 0.599", "H 2.915 0.321 0.868", "H 2.885 0.743 -0.855", "H 2.537 1.994 0.371", "H -1.874 0.510 -1.583", "H 0.274 -1.248 1.391", "H -1.416 4.032 1.131", "H -0.672 2.527 2.860", "H -2.522 1.915 1.446", "H -1.559 -2.552 -0.310", "H -0.053 -2.544 -0.654", "H -2.878 -0.680 -0.144", "H 2.838 -1.912 -0.649", "H -3.142 1.357 -1.296", "H 0.152 -0.479 -1.915", "H 4.316 -1.450 -0.599", "H -1.870 -0.912 0.997"], "intermediate 1": ["C 1.150 2.464 0.129", "Si 0.476 0.714 0.093", "O 0.001 0.021 -1.383", "O 0.453 -0.222 1.510", "O -1.237 1.206 0.402", "Si -2.107 2.561 0.636", "F 2.067 0.014 -0.213", "O 3.057 -2.403 -0.831", "O -2.763 -1.167 0.531", "O 0.421 -2.692 -1.752", "O -0.459 -2.841 0.901", "H 0.650 3.083 -0.634", "H 0.945 2.932 1.106", "H 2.233 2.513 -0.051", "H -0.933 0.194 -1.570", "H -0.338 -0.036 2.036", "H -2.037 3.484 -0.530", "H -1.655 3.320 1.835", "H -3.530 2.184 0.840", "H 2.757 -1.496 -0.589", "H 3.746 -2.268 -1.499", "H -0.182 -2.924 -0.041", "H -2.271 -0.318 0.481", "H 1.381 -2.753 -1.552", "H 0.249 -1.722 -1.701", "H -2.055 -1.835 0.659", "H -0.019 -2.012 1.189"], "saddle 2": ["C 2.108 2.112 -0.083", "Si 1.772 0.360 -0.597", "O 1.190 -0.010 -2.109", "O 1.538 -0.768 0.597", "O -0.447 0.871 -0.267", "Si -1.235 2.238 -0.631", "F 3.324 -0.135 -0.973", "O -0.528 0.016 2.249", "O -1.747 -1.474 -0.699", "O -2.594 -1.876 1.867", "O 0.499 -3.156 -0.376", "H 1.755 2.819 -0.850", "H 1.595 2.354 0.859", "H 3.188 2.276 0.054", "H 0.231 0.119 -2.165", "H 0.822 -0.591 1.254", "H -0.802 2.816 -1.940", "H -1.042 3.309 0.392", "H -2.707 2.004 -0.731", "H -1.233 -0.667 2.264", "H -0.639 0.452 1.360", "H 0.976 -3.408 -1.181", "H -1.293 -0.598 -0.568", "H -2.347 -2.781 2.107", "H -2.356 -1.792 0.907", "H -1.010 -2.123 -0.707", "H 0.982 -2.369 -0.032"], "the products' complex": ["C 2.161 1.705 -2.496", "Si 0.772 0.707 -1.820", "O -0.566 1.626 -1.650", "O 1.136 -0.115 -0.464", "O -0.119 0.346 1.682", "Si 0.287 1.581 2.643", "F 0.444 -0.449 -2.930", "O 0.124 -2.733 -0.220", "O -0.397 -2.160 2.439", "O -2.266 0.553 0.101", "O -2.392 -1.995 -1.028", "H 3.041 1.069 -2.682", "H 1.874 2.184 -3.446", "H 2.449 2.495 -1.784", "H -1.280 1.279 -1.038", "H 0.644 0.102 0.426", "H 0.747 1.127 3.991", "H -0.855 2.517 2.878", "H 1.396 2.401 2.065", "H 0.577 -1.885 -0.418", "H -0.034 -2.673 0.753", "H -2.385 -1.913 -1.994", "H -0.276 -1.184 2.227", "H -1.536 0.458 0.776", "H -2.379 -0.351 -0.275", "H 0.316 -2.377 3.057", "H -1.483 -2.314 -0.793"]}, "run_times": ["search by a learned potential (OrbMol-v2) plus a model of solvation (27 atoms): 681 s on 32 vCPUs (Intel Xeon).", "convergence of saddles, with the descents to their ends, by B3LYP-D4 in C-PCM water, in PySCF, 2 runs (27 atoms): 562 to 696 s each on 8 vCPUs (AMD EPYC).", "relaxation of the lowest candidates by B3LYP-D4 in C-PCM water, in PySCF, 3 runs (27 atoms): 294 to 413 s each on 8 vCPUs (AMD EPYC).", "vibrations by B3LYP-D4 in C-PCM water, in PySCF, 5 runs (27 atoms): 767 to 1,085 s each on 16 vCPUs (AMD EPYC, Intel Xeon).", "search by a learned potential (OrbMol-v2) plus a model of solvation, 2 runs (13 to 14 atoms): 100 to 417 s each on 16 vCPUs (AMD EPYC, Intel Xeon).", "relaxation of the lowest candidates by B3LYP-D4 in C-PCM water, in PySCF, 5 runs (2 to 14 atoms): 12 to 193 s each on 4 vCPUs (AMD EPYC).", "vibrations by B3LYP-D4 in C-PCM water, in PySCF, 5 runs (2 to 14 atoms): 7 to 393 s each on 4 vCPUs (AMD EPYC, Intel Xeon).", "search by a learned potential (OrbMol-v2) plus a model of solvation, 3 runs (2 to 10 atoms): 11 to 195 s each on 4 vCPUs (AMD EPYC).", "def2-TZVPD single points in PySCF, in four functionals in SMD water, and in ωB97M-V also in C-PCM and a vacuum, 10 runs (2 to 27 atoms): 11 to 1,016 s each on 4 vCPUs (AMD EPYC, Intel Xeon)."]}